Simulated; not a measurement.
{"formula": "ZnTa2O6", "space_group": "P4_2/mnm", "property": "permittivity and refractive index", "units": {}, "notes": ["The starting structure is a calculated one from the Materials Cloud three-dimensional crystals database, as copied in the data set Massive Atomic Diversity, with 18 atoms in the primitive cell.", "This is the trirutile form. The usual form is orthorhombic, so a measurement may be of that.", "A method without structure_from relaxed the crystal itself. Its time sums all of its runs on this crystal, with any search of magnetic orders. A method with structure_from starts from that ground state, whose runs its time leaves out, and so does one with relaxed_again_from, which then relaxes the crystal by its own method. Runs on elements and free atoms, which many crystals share, are mostly left out too. Machines differ, so like runs' times can differ severalfold. K-points are counted before symmetry."], "notes_on_several_methods": [{"methods": ["B3LYP", "HSE06", "HSE06+D3", "HSEsol", "PBE0", "r²SCAN0", "r²SCANh"], "note": "The force constants come from a coarser k-mesh than usual, and are corrected by the change that r²SCAN shows between the two."}, {"methods": ["B3LYP", "HSE06", "HSE06+D3", "HSEsol", "PBE0", "r²SCAN0", "r²SCANh"], "note": "Those differ slightly, which adds to the error of any difference between the runs, and can by itself fail a check."}], "caution": "Some of these results are doubtful; see the notes after them.", "calculated": {"the local density approximation": [{"method": "LDA", "program": "our DFT code", "structure_from": "LDA", "calculation": "the dielectric response", "qualified_as": {"refractive index": "of the electrons alone, at long wavelengths", "birefringence": "of the electrons alone, at long wavelengths; in size"}, "caution": "Some of these results are doubtful; see the notes after them.", "values": {"static permittivity": 36.8, "electronic permittivity": 5.69, "refractive index": 2.38, "birefringence": 0.0821}, "details": {"static permittivity": "a mean over directions, with 37 along a and 36.2 along c of the calculated P4_2/mnm cell", "electronic permittivity": "a mean over directions, with 5.56 along a and 5.95 along c of the calculated P4_2/mnm cell", "refractive index": "a mean over directions, with 2.36 along a and 2.44 along c of the calculated P4_2/mnm cell"}, "vCPU_hours": 0.08, "longest_run": "Our DFT code, LDA DFPT Γ-point phonons, permittivity and Born charges with their ground state (18 atoms, 64 k-points, 64-point k-mesh for the density and further k-points of its own for the field's response): 18 s on 16 vCPUs (AMD EPYC)"}], "GGAs": [{"method": "BLYP", "program": "our DFT code", "structure_from": "BLYP", "calculation": "the dielectric response", "qualified_as": {"refractive index": "of the electrons alone, at long wavelengths", "birefringence": "of the electrons alone, at long wavelengths; in size"}, "caution": "Some of these results are doubtful; see the notes after them.", "values": {"static permittivity": 52.2, "electronic permittivity": 5.52, "refractive index": 2.35, "birefringence": 0.0836}, "details": {"static permittivity": "a mean over directions, with 54.1 along a and 48.3 along c of the calculated P4_2/mnm cell", "electronic permittivity": "a mean over directions, with 5.39 along a and 5.79 along c of the calculated P4_2/mnm cell", "refractive index": "a mean over directions, with 2.32 along a and 2.41 along c of the calculated P4_2/mnm cell"}, "vCPU_hours": 0.11, "longest_run": "Our DFT code, BLYP DFPT Γ-point phonons, permittivity and Born charges with their ground state (18 atoms, 64 k-points, 64-point k-mesh for the density and further k-points of its own for the field's response): 24 s on 16 vCPUs (AMD EPYC)", "notes_on_the_results": {"notes": ["The lowest frequency is too near zero to tell whether the crystal would distort, since for such a vibration a real one under 20 cm⁻¹ can't be told from an imaginary one."]}}, {"method": "PBE", "program": "our DFT code", "structure_from": "PBE", "calculation": "the dielectric response", "qualified_as": {"refractive index": "of the electrons alone, at long wavelengths", "birefringence": "of the electrons alone, at long wavelengths; in size"}, "values": {"static permittivity": 46.5, "electronic permittivity": 5.56, "refractive index": 2.36, "birefringence": 0.0788}, "details": {"static permittivity": "a mean over directions, with 48 along a and 43.7 along c of the calculated P4_2/mnm cell", "electronic permittivity": "a mean over directions, with 5.44 along a and 5.81 along c of the calculated P4_2/mnm cell", "refractive index": "a mean over directions, with 2.33 along a and 2.41 along c of the calculated P4_2/mnm cell"}, "vCPU_hours": 0.29, "longest_run": "Our DFT code, PBE DFPT Γ-point phonons, permittivity and Born charges with their ground state (18 atoms, 64 k-points, 64-point k-mesh for the field's response in a reduced basis): 66 s on 16 vCPUs (AMD EPYC)"}, {"method": "PBEsol", "program": "our DFT code", "structure_from": "PBEsol", "calculation": "the dielectric response", "qualified_as": {"refractive index": "of the electrons alone, at long wavelengths", "birefringence": "of the electrons alone, at long wavelengths; in size"}, "caution": "Some of these results are doubtful; see the notes after them.", "values": {"static permittivity": 40.2, "electronic permittivity": 5.65, "refractive index": 2.38, "birefringence": 0.0793}, "details": {"static permittivity": "a mean over directions, with 40.8 along a and 38.8 along c of the calculated P4_2/mnm cell", "electronic permittivity": "a mean over directions, with 5.52 along a and 5.9 along c of the calculated P4_2/mnm cell", "refractive index": "a mean over directions, with 2.35 along a and 2.43 along c of the calculated P4_2/mnm cell"}, "vCPU_hours": 0.11, "longest_run": "Our DFT code, PBEsol DFPT Γ-point phonons, permittivity and Born charges with their ground state (18 atoms, 64 k-points, 64-point k-mesh for the density and further k-points of its own for the field's response): 24 s on 16 vCPUs (AMD EPYC)"}, {"method": "revPBE", "program": "our DFT code", "structure_from": "revPBE", "calculation": "the dielectric response", "qualified_as": {"refractive index": "of the electrons alone, at long wavelengths", "birefringence": "of the electrons alone, at long wavelengths; in size"}, "caution": "Some of these results are doubtful; see the notes after them.", "values": {"static permittivity": 52.9, "electronic permittivity": 5.52, "refractive index": 2.35, "birefringence": 0.0772}, "details": {"static permittivity": "a mean over directions, with 55.9 along a and 47.1 along c of the calculated P4_2/mnm cell", "electronic permittivity": "a mean over directions, with 5.4 along a and 5.76 along c of the calculated P4_2/mnm cell", "refractive index": "a mean over directions, with 2.32 along a and 2.4 along c of the calculated P4_2/mnm cell"}, "vCPU_hours": 0.089, "longest_run": "Our DFT code, revPBE DFPT Γ-point phonons, permittivity and Born charges with their ground state (18 atoms, 64 k-points, 64-point k-mesh for the density and further k-points of its own for the field's response): 20 s on 16 vCPUs (AMD EPYC)", "notes_on_the_results": {"notes": ["No mean frequency of the polar vibrations is given, since the lowest vibration came out imaginary.", "The lowest frequency is too near zero to tell whether the crystal would distort, since for such a vibration a real one under 20 cm⁻¹ can't be told from an imaginary one."]}}, {"method": "RPBE", "program": "our DFT code", "structure_from": "RPBE", "calculation": "the dielectric response", "qualified_as": {"refractive index": "of the electrons alone, at long wavelengths", "birefringence": "of the electrons alone, at long wavelengths; in size"}, "caution": "Some of these results are doubtful; see the notes after them.", "values": {"static permittivity": 56.0, "electronic permittivity": 5.5, "refractive index": 2.35, "birefringence": 0.0767}, "details": {"static permittivity": "a mean over directions, with 59.8 along a and 48.5 along c of the calculated P4_2/mnm cell", "electronic permittivity": "a mean over directions, with 5.38 along a and 5.74 along c of the calculated P4_2/mnm cell", "refractive index": "a mean over directions, with 2.32 along a and 2.4 along c of the calculated P4_2/mnm cell"}, "vCPU_hours": 0.16, "longest_run": "Our DFT code, RPBE DFPT Γ-point phonons, permittivity and Born charges with their ground state (18 atoms, 64 k-points, 64-point k-mesh for the density and further k-points of its own for the field's response): 37 s on 16 vCPUs (Intel Xeon)", "notes_on_the_results": {"notes": ["No mean frequency of the polar vibrations is given, since the lowest vibration came out imaginary.", "The lowest frequency is too near zero to tell whether the crystal would distort, since for such a vibration a real one under 20 cm⁻¹ can't be told from an imaginary one."]}}], "GGAs with dispersion forces": [{"method": "PBE+D3", "program": "our DFT code", "structure_from": "PBE+D3", "calculation": "the dielectric response", "qualified_as": {"refractive index": "of the electrons alone, at long wavelengths", "birefringence": "of the electrons alone, at long wavelengths; in size"}, "values": {"static permittivity": 42.0, "electronic permittivity": 5.56, "refractive index": 2.36, "birefringence": 0.0792}, "details": {"static permittivity": "a mean over directions, with 42.7 along a and 40.4 along c of the calculated P4_2/mnm cell", "electronic permittivity": "a mean over directions, with 5.44 along a and 5.81 along c of the calculated P4_2/mnm cell", "refractive index": "a mean over directions, with 2.33 along a and 2.41 along c of the calculated P4_2/mnm cell"}, "vCPU_hours": 0.3, "longest_run": "Our DFT code, PBE+D3 DFPT Γ-point phonons, permittivity and Born charges with their ground state (18 atoms, 64 k-points, 64-point k-mesh for the field's response in a reduced basis): 68 s on 16 vCPUs (AMD EPYC)"}, {"method": "revPBE+D3", "program": "our DFT code", "structure_from": "revPBE+D3", "calculation": "the dielectric response", "qualified_as": {"refractive index": "of the electrons alone, at long wavelengths", "birefringence": "of the electrons alone, at long wavelengths; in size"}, "caution": "Some of these results are doubtful; see the notes after them.", "values": {"static permittivity": 42.2, "electronic permittivity": 5.52, "refractive index": 2.35, "birefringence": 0.0776}, "details": {"static permittivity": "a mean over directions, with 43 along a and 40.4 along c of the calculated P4_2/mnm cell", "electronic permittivity": "a mean over directions, with 5.39 along a and 5.76 along c of the calculated P4_2/mnm cell", "refractive index": "a mean over directions, with 2.32 along a and 2.4 along c of the calculated P4_2/mnm cell"}, "vCPU_hours": 0.08, "longest_run": "Our DFT code, revPBE+D3 DFPT Γ-point phonons, permittivity and Born charges with their ground state (18 atoms, 64 k-points, 64-point k-mesh for the density and further k-points of its own for the field's response): 18 s on 16 vCPUs (AMD EPYC)"}], "meta-GGAs": [{"method": "r²SCAN", "program": "our DFT code", "structure_from": "r²SCAN", "calculation": "the dielectric response", "qualified_as": {"refractive index": "of the electrons alone, at long wavelengths", "birefringence": "of the electrons alone, at long wavelengths; in size"}, "values": {"static permittivity": 39.3, "electronic permittivity": 5.1, "refractive index": 2.26, "birefringence": 0.0793}, "details": {"static permittivity": "a mean over directions, with 40.1 along a and 37.7 along c of the calculated P4_2/mnm cell", "electronic permittivity": "a mean over directions, with 4.98 along a and 5.34 along c of the calculated P4_2/mnm cell", "refractive index": "a mean over directions, with 2.23 along a and 2.31 along c of the calculated P4_2/mnm cell"}, "vCPU_hours": 0.098, "longest_run": "Our DFT code, r²SCAN DFPT Γ-point phonons, permittivity and Born charges with their ground state (18 atoms, 75 k-points, further k-points of its own for the field's response): 22 s on 16 vCPUs (AMD EPYC)"}, {"method": "r²SCAN", "program": "VASP 6.6.1", "structure_from": "r²SCAN", "calculation": "the dielectric response", "qualified_as": {"refractive index": "of the electrons alone, at long wavelengths", "birefringence": "of the electrons alone, at long wavelengths; in size"}, "notes": ["VASP calculated the response to a field from finite fields, and the vibrations at Γ from displacements in r²SCAN, for the crystal as our DFT code relaxed it."], "values": {"static permittivity": 35.8, "electronic permittivity": 5.07, "refractive index": 2.25, "birefringence": 0.0797}, "details": {"static permittivity": "a mean over directions, with 36.6 along a and 34.4 along c of the calculated P4_2/mnm cell", "electronic permittivity": "a mean over directions, with 4.95 along a and 5.31 along c of the calculated P4_2/mnm cell", "refractive index": "a mean over directions, with 2.22 along a and 2.3 along c of the calculated P4_2/mnm cell"}}, {"method": "r²SCAN", "program": "our DFT code", "structure_from": "r²SCAN+rVV10", "calculation": "the dielectric response", "qualified_as": {"refractive index": "of the electrons alone, at long wavelengths", "birefringence": "of the electrons alone, at long wavelengths; in size"}, "values": {"electronic permittivity": 5.1, "refractive index": 2.26, "birefringence": 0.0793}, "details": {"electronic permittivity": "a mean over directions, with 4.98 along a and 5.34 along c of the calculated P4_2/mnm cell", "refractive index": "a mean over directions, with 2.23 along a and 2.31 along c of the calculated P4_2/mnm cell"}, "vCPU_hours": 0.2, "longest_run": "Our DFT code, r²SCAN+rVV10 finite-difference Γ-point phonons with their ground state (18 atoms, 75 k-points): 37 s on 16 vCPUs (AMD EPYC)", "time_is_shared_with": ["r²SCAN+rVV10"]}, {"method": "r²SCAN", "program": "our DFT code", "structure_from": "r²SCAN+D4", "calculation": "the dielectric response", "qualified_as": {"refractive index": "of the electrons alone, at long wavelengths", "birefringence": "of the electrons alone, at long wavelengths; in size"}, "values": {"electronic permittivity": 5.1, "refractive index": 2.26, "birefringence": 0.0792}, "details": {"electronic permittivity": "a mean over directions, with 4.98 along a and 5.33 along c of the calculated P4_2/mnm cell", "refractive index": "a mean over directions, with 2.23 along a and 2.31 along c of the calculated P4_2/mnm cell"}, "vCPU_hours": 0.31, "longest_run": "Our DFT code, r²SCAN+D4 finite-difference Γ-point phonons with their ground state (18 atoms, 75 k-points): 63 s on 16 vCPUs (Intel Xeon)", "time_is_shared_with": ["r²SCAN+D4"]}, {"method": "r²SCAN+D3", "program": "our DFT code", "structure_from": "r²SCAN+D3", "calculation": "the dielectric response", "qualified_as": {"refractive index": "of the electrons alone, at long wavelengths", "birefringence": "of the electrons alone, at long wavelengths; in size"}, "caution": "Some of these results are doubtful; see the notes after them.", "values": {"static permittivity": 37.8, "electronic permittivity": 5.1, "refractive index": 2.26, "birefringence": 0.0793}, "details": {"static permittivity": "a mean over directions, with 38.5 along a and 36.5 along c of the calculated P4_2/mnm cell", "electronic permittivity": "a mean over directions, with 4.98 along a and 5.34 along c of the calculated P4_2/mnm cell", "refractive index": "a mean over directions, with 2.23 along a and 2.31 along c of the calculated P4_2/mnm cell"}, "vCPU_hours": 0.098, "longest_run": "Our DFT code, r²SCAN+D3 DFPT Γ-point phonons, permittivity and Born charges with their ground state (18 atoms, 75 k-points, 75-point k-mesh for the density and further k-points of its own for the field's response): 22 s on 16 vCPUs (AMD EPYC)"}, {"method": "r²SCAN+D4", "program": "our DFT code", "structure_from": "r²SCAN+D4", "calculation": "the dielectric response", "values": {"static permittivity": 38.3}, "details": {"static permittivity": "a mean over directions, with 39 along a and 36.9 along c of the calculated P4_2/mnm cell"}, "vCPU_hours": 0.31, "longest_run": "Our DFT code, r²SCAN+D4 finite-difference Γ-point phonons with their ground state (18 atoms, 75 k-points): 63 s on 16 vCPUs (Intel Xeon)", "time_is_shared_with": ["r²SCAN"]}, {"method": "r²SCAN+rVV10", "program": "our DFT code", "structure_from": "r²SCAN+rVV10", "calculation": "the dielectric response", "values": {"static permittivity": 37.4}, "details": {"static permittivity": "a mean over directions, with 38 along a and 36.1 along c of the calculated P4_2/mnm cell"}, "vCPU_hours": 0.2, "longest_run": "Our DFT code, r²SCAN+rVV10 finite-difference Γ-point phonons with their ground state (18 atoms, 75 k-points): 37 s on 16 vCPUs (AMD EPYC)", "time_is_shared_with": ["r²SCAN"]}], "hybrid functionals": [{"method": "B3LYP", "program": "our DFT code", "structure_from": "B3LYP", "calculation": "the dielectric response", "qualified_as": {"refractive index": "of the electrons alone, at long wavelengths", "birefringence": "of the electrons alone, at long wavelengths; in size"}, "caution": "Some of these results are doubtful; see the notes after them.", "values": {"static permittivity": 43.4, "electronic permittivity": 4.73, "refractive index": 2.18, "birefringence": 0.0811}, "details": {"static permittivity": "a mean over directions, with 44.9 along a and 40.4 along c of the calculated P4_2/mnm cell", "electronic permittivity": "a mean over directions, with 4.62 along a and 4.97 along c of the calculated P4_2/mnm cell", "refractive index": "a mean over directions, with 2.15 along a and 2.23 along c of the calculated P4_2/mnm cell"}, "vCPU_hours": 2.3, "longest_run": "Our DFT code, B3LYP DFPT Γ-point phonons with their ground state (18 atoms, 18 k-points): 5.2 min on 16 vCPUs (AMD EPYC)"}, {"method": "HSE06", "program": "our DFT code", "structure_from": "HSE06", "calculation": "the dielectric response", "qualified_as": {"refractive index": "of the electrons alone, at long wavelengths", "birefringence": "of the electrons alone, at long wavelengths; in size"}, "caution": "Some of these results are doubtful; see the notes after them.", "values": {"static permittivity": 38.7, "electronic permittivity": 4.66, "refractive index": 2.16, "birefringence": 0.0763}, "details": {"static permittivity": "a mean over directions, with 40.1 along a and 36 along c of the calculated P4_2/mnm cell", "electronic permittivity": "a mean over directions, with 4.55 along a and 4.88 along c of the calculated P4_2/mnm cell", "refractive index": "a mean over directions, with 2.13 along a and 2.21 along c of the calculated P4_2/mnm cell"}, "vCPU_hours": 1.6, "longest_run": "Our DFT code, HSE06 DFPT Γ-point phonons with their ground state (18 atoms, 18 k-points): 2.9 min on 16 vCPUs (Intel Xeon)"}, {"method": "HSE06+D3", "program": "our DFT code", "structure_from": "HSE06+D3", "calculation": "the dielectric response", "qualified_as": {"refractive index": "of the electrons alone, at long wavelengths", "birefringence": "of the electrons alone, at long wavelengths; in size"}, "caution": "Some of these results are doubtful; see the notes after them.", "values": {"static permittivity": 35.0, "electronic permittivity": 4.67, "refractive index": 2.16, "birefringence": 0.0769}, "details": {"static permittivity": "a mean over directions, with 36 along a and 33 along c of the calculated P4_2/mnm cell", "electronic permittivity": "a mean over directions, with 4.55 along a and 4.89 along c of the calculated P4_2/mnm cell", "refractive index": "a mean over directions, with 2.13 along a and 2.21 along c of the calculated P4_2/mnm cell"}, "vCPU_hours": 1.1, "longest_run": "Our DFT code, HSE06 DFPT permittivity and Born charges with their ground state (18 atoms, 18 k-points): 1.7 min on 16 vCPUs (AMD EPYC)"}, {"method": "HSEsol", "program": "our DFT code", "structure_from": "HSEsol", "calculation": "the dielectric response", "qualified_as": {"refractive index": "of the electrons alone, at long wavelengths", "birefringence": "of the electrons alone, at long wavelengths; in size"}, "caution": "Some of these results are doubtful; see the notes after them.", "values": {"static permittivity": 35.4, "electronic permittivity": 4.72, "refractive index": 2.17, "birefringence": 0.0779}, "details": {"static permittivity": "a mean over directions, with 36.4 along a and 33.6 along c of the calculated P4_2/mnm cell", "electronic permittivity": "a mean over directions, with 4.61 along a and 4.95 along c of the calculated P4_2/mnm cell", "refractive index": "a mean over directions, with 2.15 along a and 2.22 along c of the calculated P4_2/mnm cell"}, "vCPU_hours": 2.2, "longest_run": "Our DFT code, HSEsol DFPT Γ-point phonons with their ground state (18 atoms, 18 k-points): 5.0 min on 16 vCPUs (AMD EPYC)"}, {"method": "PBE0", "program": "our DFT code", "structure_from": "PBE0", "calculation": "the dielectric response", "qualified_as": {"refractive index": "of the electrons alone, at long wavelengths", "birefringence": "of the electrons alone, at long wavelengths; in size"}, "caution": "Some of these results are doubtful; see the notes after them.", "values": {"static permittivity": 38.7, "electronic permittivity": 4.64, "refractive index": 2.15, "birefringence": 0.0767}, "details": {"static permittivity": "a mean over directions, with 40 along a and 36 along c of the calculated P4_2/mnm cell", "electronic permittivity": "a mean over directions, with 4.53 along a and 4.86 along c of the calculated P4_2/mnm cell", "refractive index": "a mean over directions, with 2.13 along a and 2.2 along c of the calculated P4_2/mnm cell"}, "vCPU_hours": 1.8, "longest_run": "Our DFT code, PBE0 DFPT Γ-point phonons with their ground state (18 atoms, 18 k-points): 4.5 min on 16 vCPUs (AMD EPYC)"}, {"method": "r²SCAN0", "program": "our DFT code", "structure_from": "r²SCAN0", "calculation": "the dielectric response", "qualified_as": {"refractive index": "of the electrons alone, at long wavelengths", "birefringence": "of the electrons alone, at long wavelengths; in size"}, "caution": "Some of these results are doubtful; see the notes after them.", "values": {"static permittivity": 35.2, "electronic permittivity": 4.44, "refractive index": 2.11, "birefringence": 0.0755}, "details": {"static permittivity": "a mean over directions, with 36.2 along a and 33.3 along c of the calculated P4_2/mnm cell", "electronic permittivity": "a mean over directions, with 4.33 along a and 4.66 along c of the calculated P4_2/mnm cell", "refractive index": "a mean over directions, with 2.08 along a and 2.16 along c of the calculated P4_2/mnm cell"}, "vCPU_hours": 2.4, "longest_run": "Our DFT code, r²SCAN0 DFPT Γ-point phonons with their ground state (18 atoms, 18 k-points): 6.4 min on 16 vCPUs (AMD EPYC)"}, {"method": "r²SCANh", "program": "our DFT code", "structure_from": "r²SCANh", "calculation": "the dielectric response", "qualified_as": {"refractive index": "of the electrons alone, at long wavelengths", "birefringence": "of the electrons alone, at long wavelengths; in size"}, "caution": "Some of these results are doubtful; see the notes after them.", "values": {"static permittivity": 37.8, "electronic permittivity": 4.79, "refractive index": 2.19, "birefringence": 0.0795}, "details": {"static permittivity": "a mean over directions, with 38.7 along a and 36 along c of the calculated P4_2/mnm cell", "electronic permittivity": "a mean over directions, with 4.68 along a and 5.03 along c of the calculated P4_2/mnm cell", "refractive index": "a mean over directions, with 2.16 along a and 2.24 along c of the calculated P4_2/mnm cell"}, "vCPU_hours": 1.9, "longest_run": "Our DFT code, r²SCANh DFPT Γ-point phonons with their ground state (18 atoms, 18 k-points): 4.6 min on 16 vCPUs (AMD EPYC)"}]}, "notes_on_the_results": {"notes_on_several_methods": [{"methods": ["LDA", "BLYP", "PBEsol", "revPBE", "RPBE", "revPBE+D3", "r²SCAN in our DFT code, on the structure from r²SCAN", "r²SCAN+D3"], "note": "The k-mesh may be coarse for the vibrations. It wasn't refined further, since a small error in their forces would change the static permittivity by under 4%."}, {"methods": ["B3LYP", "HSE06", "HSE06+D3", "HSEsol", "PBE0", "r²SCAN0", "r²SCANh"], "note": "The field's k-mesh was a little too coarse. So the response is corrected by two thirds of the change that r²SCAN shows from that mesh to a converged one, since HSE06's electronic permittivity changed by about that share in our tests."}]}}